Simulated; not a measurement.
{"formula": "La3Pd4", "space_group": "R-3", "property": "surface energy and work function", "of": {"face": "(1 4 -5 0)", "termination": "Pd, with La at 0.14 Å beneath it as cut"}, "method": {"name": "r²SCAN on a slab", "program": "dft", "known_error": "In our r²SCAN tests, work functions were 0.2 eV too low on average and up to 0.7 (37 faces of 16 crystals), and five elements' mean surface energies within 21% of measurement; compounds' are untested."}, "notes": ["The surface stress is rough: in our test on one face of a metal, it went from 0.8 to 1.9 N/m with the mesh and the thickness.", "The slab is bare and stoichiometric. A learned potential (PET-OMat) chose its cut and starting positions, from which r²SCAN relaxed it, with its middle held. A reconstruction may have been missed, and no other thickness was tried."], "values": {"surface_energy_J_per_m2": 0.94, "work_function_eV": 3.01, "tensile_surface_stress_averaged_over_directions_N_per_m": 1.1, "outer_atoms_move_out_from_slab_middle_A": {"Pd": -0.34}}, "structure": {"cell": {"a": 14.001, "c": 5.817}, "sites": [["La", "18f", 0.042, 0.209, 0.2394], ["Pd", "3a", 0, 0, 0], ["Pd", "3b", 0, 0, 0.5], ["Pd", "18f", 0.0523, 0.4441, 0.3863]], "relaxed_in": "r²SCAN", "starting_structure": "a calculated one from the Materials Project", "slab": {"atoms": 56, "thickness_A": 10.6, "surface_cell": {"a": 5.82, "b": 21.47, "gamma": 84.8}}}, "ground_state": {"method": "r²SCAN", "program": "dft", "energy_above_hull_meV_per_atom": 8, "magnetic_order": "none"}, "notes_on_the_results": {"notes": ["The cut breaks 22.5 La–Pd (2.93 to 3.40 Å), 4.8 La–La (3.65 to 3.87 Å) and 4.8 Pd–Pd (2.94 to 3.03 Å) bonds per nm², for the two new faces together."]}, "run_times": {"this_property": ["The learned potential PET-OMat, first guess at the structure, which DFT may not use (14 atoms): 8 s on 4 vCPUs (AMD EPYC).", "The learned potential PET-OMat, screening and relaxations of candidate slabs, 3 runs (at most 112 atoms): from 53 s (1 face) to 7.9 min (13 faces) on 16 vCPUs, summing to 11 min.", "r²SCAN relaxation in a fixed cell, 2 runs (cell with vacuum): 7 s (28 atoms, 35 k-points, 5 steps) and 9 s (56 atoms, 14 k-points, 6 steps) on one H100 GPU.", "r²SCAN relaxation in a fixed cell, 4 runs (cell with vacuum): from 86 s (28 atoms, 35 k-points, 5 steps) to 11 min (56 atoms, 15 k-points, 11 steps) on 16 vCPUs (Intel Xeon), summing to 19 min.", "r²SCAN single point, 2 runs: 7 s (14 atoms, 750 k-points) and 8 s (56 atoms, 30 k-points, cell with vacuum) on one H100 GPU.", "r²SCAN single point, 6 runs: from 73 s (28 atoms, 70 k-points, cell with vacuum) to 4.2 min (28 atoms, 364 k-points) on 16 vCPUs, summing to 15 min.", "r²SCAN single point, 2 runs: 3.7 min (28 atoms, 70 k-points, cell with vacuum) and 8.8 min (14 atoms, 700 k-points) on 4 vCPUs (Intel Xeon).", "Together these used 13 vCPU-hours and 31 s of an H100.", "These runs were for 6 cuts of its faces together."]}}